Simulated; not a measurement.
{"formula": "K3Mo10O30", "space_group": "C2/m", "property": "sound speeds, the Debye temperature, and rough estimates of the thermal conductivity", "method": {"name": "Christoffel's equation for sound, starting from the crystal as relaxed in revTPSS", "program": "VASP 6.6.1", "in_general": "The elastic constants, from strained cells in the ground state's own method, give the speeds and the Debye temperature. Cahill's model gives the conductivity of a glass, and Slack's formula a rough one for the crystal, with no scattering calculated and the anharmonicity guessed from Poisson's ratio. In our test on 51 measured crystals, with r²SCAN's elastic constants, Slack's was typically off by a factor of 2.6, either way. The ground state's own program gives the stresses. Our own scripts fit the elastic constants to them, and apply the published formulas."}, "structure": {"cell": {"a": 18.951, "b": 7.584, "c": 10.186, "beta": 119.58}, "sites": [["K", "2a", 0, 0, 0], ["K", "4i", 0.3154, 0, 0.7713], ["Mo", "4i", 0.2787, 0, 0.3246], ["Mo", "8j", 0.0771, 0.2454, 0.4604], ["Mo", "8j", 0.1395, 0.2497, 0.8452], ["O", "4e", 0.25, 0.25, 0], ["O", "4i", 0.0783, 0, 0.4892], ["O", "4i", 0.1431, 0, 0.8296], ["O", "4i", 0.1854, 0, 0.1653], ["O", "4i", 0.2587, 0, 0.4719], ["O", "4i", 0.3448, 0, 0.189], ["O", "4i", 0.4159, 0, 0.5042], ["O", "8j", 0.0385, 0.2519, 0.6461], ["O", "8j", 0.0917, 0.278, 0.9475], ["O", "8j", 0.098, 0.2488, 0.3164], ["O", "8j", 0.1827, 0.2569, 0.663]], "relaxed_in": "revTPSS", "starting_structure": "a measured one from the Crystallography Open Database"}, "values": {"longitudinal_sound_speed_of_a_polycrystal_in_km/s": null, "shear_sound_speed_of_a_polycrystal_in_km/s": null, "Debye_mean_of_the_sound_speeds_in_km/s": null, "highest_sound_speed_in_any_direction_in_km/s": null, "lowest_sound_speed_in_any_direction_in_km/s": null, "acoustic_impedance_of_a_polycrystal_in_MRayl": null, "Debye_temperature_from_the_elastic_constants_in_K": null, "least_lattice_thermal_conductivity_at_300_K_by_Cahill's_model_in_W/(m_K)": null, "lattice_thermal_conductivity_at_300_K_by_Slack's_formula_in_W/(m_K)": null}, "notes_on_the_results": {"notes": ["Sound, from the elastic constants by VASP's revTPSS: not settled, since a strained cell's calculation failed."]}, "run_times": {"this_calculation": ["The learned potential PET-OMat, finite-difference Hessian to precondition DFT's relaxation, 5 runs (43 atoms): 23 to 29 s each on 4 vCPUs (AMD EPYC), summing to 2.0 min.", "VASP, revTPSS relaxation in a fixed cell for the elastic constants, 4 runs (43 atoms, 294 k-points): from 4.3 h (6 steps) to 12 h (7 steps) on 32 vCPUs (AMD EPYC), summing to 25 h.", "VASP, revTPSS relaxation in a fixed cell for the elastic constants, unfinished (43 atoms, 294 k-points): 13 h on 32 vCPUs (AMD EPYC).", "Together these used 1215 vCPU-hours."]}}